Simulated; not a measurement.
{"formula": "Na2Cr2HfS6", "space_group": "C2/m", "property": "refractive index and optical absorption", "method": {"name": "r²SCAN by independent particles, moved to HSE06's gap, without excitons, local fields, phonons or spin–orbit coupling", "program": "dft", "known_error": "We have no test on magnets, and in our tests on 54 other crystals with direct gaps over 1.2 eV, it missed the refractive index measured below the gap by 3% on average."}, "notes": ["In a magnet one shift for all transitions is crude, and those within an ion's own shell, which colour many such crystals, are missing.", "HSE06 can open a false gap in a magnetic chalcogenide, pnictide or intermetallic compound of V, Cr, Fe, Co or Ni that is really a metal, or make a real gap far too wide: in one of our tests three times the measured one.", "The onsets share the error of HSE06's gap. In our tests on 44 magnetic insulators of 3d metals, HSE06 missed the measured gap, mostly an edge of absorption, by 0.7 eV on average, and was usually too wide.", "The remaining notes are on the crystal's structure and ground state.", "r²SCAN can choose the wrong magnetic order, or give one to a crystal that really has none."], "caution": "The crystal's structure or ground state is in some doubt; see the notes after the results.", "structure": {"cell": {"a": 6.15, "b": 10.67, "c": 7.012, "beta": 106.75}, "sites": [["Na", "4g", 0, 0.1644, 0], ["Cr", "4h", 0, 0.3338, 0.5], ["Hf", "2c", 0, 0, 0.5], ["S", "4i", 0.2775, 0, 0.2933], ["S", "8j", 0.2394, 0.1737, 0.7039]], "relaxed_in": "r²SCAN", "starting_structure": "a guess, made by putting other elements into another crystal's structure, and relaxing or resizing it with learned potentials"}, "values": {"refractive_index_at_long_wavelengths": 2.55, "electronic_permittivity": 6.48, "refractive_index_at_589_nm": 2.8, "refractive_index_at_589_nm_by_polarisation": {"perpendicular to the ab plane": 2.45, "along b": 2.95, "along a": 2.97}, "birefringence_at_long_wavelengths": 0.338, "birefringence_at_589_nm": 0.511, "abbe_number": null, "onset_of_direct_absorption_at_1_per_μm_eV": 2.69, "onset_above_band_gap_eV": 0.12, "onset_of_direct_absorption_at_10_per_μm_eV": 2.84, "direct_absorption_at_589_nm_per_μm": 0, "efficiency_of_an_ideal_solar_cell_0.5_μm_thick_by_direct_absorption_percent": 8.4}, "ground_state": {"method": "r²SCAN", "program": "dft", "energy_above_hull_meV_per_atom": 0, "magnetic_order": "antiferromagnetic"}, "notes_on_the_results": {"notes": ["Every transition is moved up by 0.67 eV, which makes the least direct gap 2.63 eV, as in HSE06. The band gap in HSE06 is 2.57 eV, and without phonons nothing is absorbed between the two.", "The transition across r²SCAN's least direct gap is forbidden or nearly so: its Kane energy 2|p|²/m is under 0.01 eV. The first transition at that point whose mean Kane energy is 1 eV or more lies 0.18 eV higher.", "Some polarisation reaches 1 per μm at 2.67 eV, and at 2.82 eV all of them do, a spread of 0.16 eV. The first polarisation lies at 19° from a and the last nearly perpendicular to the ab plane, 77° apart.", "Up to 10 eV, the mean ε₂, smoothed by 0.1 eV, has peaks of 7.4 at 4.7 eV and 5.9 at 6.8 eV.", "The mean index rises by 0.3087 from 656 to 486 nm, for an Abbe number of 5.8, which doesn't count, since the crystal absorbs at or near those wavelengths.", "Sunlight (AM1.5G) offers 5.3 mA/cm² above the band gap of 2.57 eV, of which a film 500 nm thick on a mirror, with no reflection at its front, absorbs 4.0 by direct transitions. With only the radiative loss of a perfect absorber with that gap, a film's efficiency would be 8.4%.", "The remaining notes are on the crystal's structure and ground state.", "Without a U, the gap in r²SCAN of a compound with moments on an open d shell can be several times too narrow."]}, "run_times": {"this_property": ["HSE06 single point with band energies (22 atoms, 24 k-points, bands at 4 k-points, spin-polarised): 55 s on 16 vCPUs (AMD EPYC).", "r²SCAN single point with independent-particle optics (22 atoms, 96 k-points, 48-point k-mesh for the optics, 223 bands, k·p interpolation between the k-points, spin-polarised): 70 s on 16 vCPUs (AMD EPYC).", "r²SCAN single point with independent-particle optics (22 atoms, 96 k-points, 1 k-point for the optics, 66 empty bands, spin-polarised): 1.7 min on 16 vCPUs (Intel Xeon).", "Together these used 61 vCPU-minutes."]}}